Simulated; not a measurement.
{"formula": "WMo", "space_group": "Fd-3m", "property": "dilute substitutional solute", "of": {"solute": "Si"}, "method": {"name": "r²SCAN supercell, relaxed in a fixed cell and corrected for its strain", "program": "dft", "known_error": "In pure non-magnetic metals, plain r²SCAN missed 22 measured heats of solution by 0.13 eV on average and up to 0.5, 32 changes of volume by 0.6 Å³ and up to 3.8, with transition metals' the worst, and 18 bindings with a vacancy by 0.07 eV and up to 0.2, and all three heats at saturation were 0.3 to 0.7 eV too high; no compound was checked."}, "notes": ["One atom of Si took the place of one of W or Mo in a supercell of 64 atoms that repeats every 10.9 Å, and the atoms were relaxed in the fixed cell. Each of two unlike sites was calculated.", "The values leave out spin–orbit coupling."], "structure": {"origin_choice": 2, "cell": {"a": 6.32}, "sites": [["W", "8a", 0.125, 0.125, 0.125], ["Mo", "8b", 0.375, 0.375, 0.375]], "relaxed_in": "r²SCAN", "starting_structure": "an ordered model of a disordered alloy, made by putting other elements into a structure from the Materials Project or the Crystallography Open Database and relaxing it with the learned potential PET-OMat"}, "values": {"replaces": "W", "heat_of_solution_from_its_element_eV": -0.07, "chemical_potential_of_the_replaced_atom_for_that_heat_from_its_element_eV": 0.0, "heat_of_solution_at_saturation_eV": 1.23, "change_of_volume_Å3_per_solute_atom": -3.6, "strongest_binding_with_a_neighbouring_vacancy_eV": null, "that_vacancy_is_of": null}, "ground_state": {"method": "r²SCAN", "program": "dft", "energy_above_hull_meV_per_atom": 7, "magnetic_order": "none"}, "notes_on_the_results": {"notes": ["Its heat of solution on W is −0.07 eV, counted from Si (space group Fd-3m), so dissolving it gives off heat. That is for the growth of the host that favours the solute most, with a chemical potential, counted from the element at 0 K, of 0.00 eV for W, in equilibrium with solid W₇Mo from Alexandria and solid WMo₃ from OQMD. The heat would be 0.10 eV on Mo, in the growth that favours each. At saturation the heat on W is 1.23 eV, with chemical potentials, counted from the elements at 0 K, of −1.31 eV for Si and 0.00 eV for W, in equilibrium with solid WMo₃ from OQMD and solid Mo₃Si from the Materials Project. That heat depends on how stable solid WMo₃ really is, for which only a predicted structure was used. The higher the heat at saturation, the less dissolves.", "With the Si on W, relaxing moves the nearest atoms: 4 W by 0.01 Å outwards; 10 Mo by 0.02 Å inwards on average. The Si stays on the site, and as nearest neighbours has 10 Mo at 2.73 to 3.13 Å and 4 W at 2.75 Å. By the cell's stress and the host's bulk modulus, each atom of Si would shrink the crystal by 3.6 Å³, or 23% of a mean atom's volume. This state has no moments, and no run started with one on the solute.", "On Mo the Si would change the volume by −3.2 Å³, and has 4 Mo at 2.74 Å and 10 W at 2.75 to 3.13 Å.", "No binding energy with a vacancy is given, since the vacancy's lowest form, alone or beside the solute, isn't settled.", "No site between the atoms was calculated. Each cell was relaxed again after the Si had been pushed 0.3 Å off its place, so that no symmetry could hold it. That gained no more than 0.02 eV. A lower form may still have been missed. Zero-point motion and the entropy of vibrations are left out.", "The remaining notes are on the crystal's structure and ground state.", "The crystal lies 7 meV per atom above another structure of this formula, one from OQMD in space group Pm-3m."]}, "run_times": {"this_property": ["Choice of a supercell: 4 s on 16 vCPUs (AMD EPYC).", "r²SCAN single point, 3 runs (4 atoms, 3,456 k-points): 6 to 9 s each on 4 vCPUs (AMD EPYC), summing to 24 s.", "r²SCAN single point, 4 runs (64 atoms): from 55 s (3×3×3 k-mesh, spin-polarised) to 1.7 min (6×6×6 k-mesh) on 16 vCPUs (AMD EPYC), summing to 5.1 min.", "r²SCAN relaxation in a fixed cell, 6 runs (64 atoms, 3×3×3 k-mesh): from 39 s (4 steps) to 8.0 min (5 steps) on 16 vCPUs, summing to 17 min.", "Together these used 5.8 vCPU-hours.", "Its runs, timed or not, include those on the perfect crystal, but not any shared ones behind its elements' energies and its competing phases."]}}